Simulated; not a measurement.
{"formula": "LaCo2Ni3", "space_group": "Pmma", "property": "electric field gradients and quadrupole couplings", "method": {"name": "r²SCAN", "program": "our DFT code", "known_error": "In our tests on 74 crystals, none a known magnet or with a U, 83 quadrupole couplings lay typically 10% from the measured ones, but small ones can be far off, and in four salts with nearly degenerate d orbitals Fe's Mössbauer splittings were mostly 1.6 to 3 times too large."}, "notes": ["The gradients are for atoms at rest. Vzz is the tensor's principal value of largest size. A coupling is the size of eQVzz/h, for the isotope's tabulated quadrupole moment Q (Stone, IAEA, INDC(NDS)-0833, 2021). A site's number counts its element's sites in the structure's order.", "The gradients are those of the magnetic state, whose order, uneven filling of the orbitals or slight distortion can give a site a gradient or an asymmetry that the structure's symmetry forbids. Where it makes a site's atoms differ, the largest is given. An NQR line leaves out the hyperfine field of that order, which would split it.", "The remaining notes are on the crystal's structure and ground state.", "r²SCAN puts the magnetic metals Cr, Fe and Co too low in energy beside many of their compounds, so one that has been made can seem unstable, most of all where that element is among its competing phases.", "r²SCAN can give a metal moments that are too large, or that the real one lacks, and can choose the wrong order."], "caution": "Some of these results are doubtful; see the notes after them.", "values": {"sites": {"La": {"Vzz_1e21_V_per_m2": 5.75, "asymmetry": 0.12, "isotope": "139La", "quadrupole_coupling_size_MHz": 28.6, "highest_NQR_line_MHz": 6.13}, "Co": {"Vzz_1e21_V_per_m2": -4.92, "asymmetry": 0.56, "Vzz_axis": "along b", "isotope": "59Co", "quadrupole_coupling_size_MHz": 50.0, "highest_NQR_line_MHz": 10.4}, "Ni1": {"Vzz_1e21_V_per_m2": 3.27, "asymmetry": 0.85, "isotope": "61Ni", "quadrupole_coupling_size_MHz": 12.8, "highest_NQR_line_MHz": 7.13}, "Ni2": {"Vzz_1e21_V_per_m2": -4.22, "asymmetry": 0.83, "isotope": "61Ni", "quadrupole_coupling_size_MHz": 16.5, "highest_NQR_line_MHz": 9.16}, "Ni3": {"Vzz_1e21_V_per_m2": -2.44, "asymmetry": 0.39, "isotope": "61Ni", "quadrupole_coupling_size_MHz": 9.54, "highest_NQR_line_MHz": 4.89}}}, "structure": {"cell": {"a": 8.65, "b": 3.959, "c": 5.039}, "sites": [["La", "2e", 0.25, 0, 0.2114], ["Co", "4i", 0.087, 0, 0.7062], ["Ni", "2b", 0, 0.5, 0], ["Ni", "2d", 0, 0.5, 0.5], ["Ni", "2f", 0.25, 0.5, 0.7409]], "relaxed_in": "r²SCAN", "starting_structure": "a calculated one from the Alexandria database"}, "ground_state": {"method": "r²SCAN", "program": "our DFT code", "energy_above_hull_meV_per_atom": 93, "magnetic_order": "ferromagnetic"}, "notes_on_the_results": {"notes": ["By Löwdin's projections, Co's d orbitals hold 7.76 electrons, and dxy + dx²−y² − (dxz + dyz)/2 − dz² is +0.04, with z along the axis of Vzz. These counts move charge from anions to cations, so they compare only between sites with like neighbours, and to about 0.03 electron. A positive imbalance makes Vzz more positive, but uneven p orbitals, which aren't counted, often outweigh it.", "The gradient at Ni1, Ni2 and Ni3 is less sure than the known error says. In our repeats of gradients over 0.3 × 10²¹ V/m² that passed our other checks, our DFT code's and VASP's sizes differed by over a quarter at 17 of 48 sites of Ni and 12 of 44 of Ir, against 4% of all others.", "At La, Ni1, Ni2 and Ni3, a coarser mesh of k-points may change the gradient by up to a quarter, or by 0.04 × 10²¹ V/m² where it is small.", "Where the asymmetry is near 1, Vzz's sign and axis say little.", "The remaining notes are on the crystal's structure and ground state.", "The crystal's relaxation began in space group P6/mmm with 6 atoms in the primitive cell, and didn't keep that symmetry.", "Another structure of this formula, one built by analogy with a form of LaNi₃Rh₂, in space group Cmmm, lies 42 meV per atom below the crystal."]}, "run_times": {"this_property": ["Our DFT code, r²SCAN single point with electric field gradients, 2 runs (24 atoms, spin-polarised): 4.9 min (280 k-points) and 9.3 min (600 k-points) on 16 vCPUs (Intel Xeon).", "Our DFT code, r²SCAN single point (24 atoms, 468 k-points, spin-polarised): 4.6 min on 16 vCPUs (AMD EPYC).", "Together these used 5.0 vCPU-hours."]}}